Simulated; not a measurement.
{"material": "amorphous Nb₁₂Ba₉Te₇₉ oxide", "family": "optical oxide films and glasses", "design": {"base": "Te", "second": "Ba", "second_percent": 9, "third": "Nb", "third_percent": 12, "fourth": null, "fourth_percent": 0}, "nominal_atomic_percent": {"Ba": 3.03, "Nb": 4.04, "O": 66.33, "Te": 26.6}, "method": "One cell of this glass, which learned potentials quenched from the melt and DFT then relaxed. One cell's values scatter about the glass's. Springs kept the hot anions from pairing. So fast a quench leaves more disorder than a real glass has, and the composition may really crystallise or unmix. VASP then calculated the cells in r²SCAN+rVV10 at one k-point, without spin. A cell counts as relaxed if no force is over 0.15 eV/Å. A learned potential proposes how the ions follow a strain or a field, and directions in which it slides are pinned. That can leave one cell's modulus a fifth too high. The moduli are Voigt's averages, an upper bound. Neighbours are counted within 1.32 times the cation's usual distance to its three nearest anions, and their means are over the cations. The mean bond length averages each kind of bond's median. The formation energy is from the elements' crystals and molecules, whose runs had their own cutoff and k-meshes, with no correction. The electrons' responses are plain r²SCAN's. The spectrum is of independent electrons on a finer mesh, with the empty bands raised by HSE06's shift. Tauc's line is fitted where α is 30,000 to 200,000 per cm, and no gap is given where it ends well below the cells' lowest transitions. The index is at 633 nm, from ε∞ in a finite field, with that spectrum's dispersion.", "check_against_measurements": {"summary": "Against measurements on dense films and bulk glasses of oxides and oxynitrides, this method's mean error, and its root-mean-square error in a change, were: density 1% low and 5% (45 cases); Young's modulus 18% low and 21% (29 cases); index 1% high and 3% (34 cases); dielectric constant κ 3% low and 37% (76 cases); Tauc gap 13% low and 23% (31 cases, and 1 with no value). Over amorphous materials of all sorts, they were 1% high and 2% for 50 bond lengths, and 1% high and 13% for 53 coordination numbers. No formation energy or thermal conductivity was compared.", "properties": {"density": {"bar": "met", "least_change_taken_as_resolved": "12%"}, "Young's modulus": {"bar": "missed, with an error in a change of 21% (23% among films), against a bar of 11% and 64% for predicting no change", "least_change_taken_as_resolved": "26%"}, "refractive index": {"bar": "missed, with an error in a change of 4.1% among films, against a bar of 3.5% and 19% for predicting no change", "least_change_taken_as_resolved": "7%"}, "dielectric constant κ": {"bar": "missed, with an error in a change of 37% (45% among films), against a bar of 15% and 90% for predicting no change", "least_change_taken_as_resolved": "57%"}, "Tauc gap": {"bar": "missed, with an error in a change of 23%, against a bar of 9% and 39% for predicting no change", "least_change_taken_as_resolved": "26%"}, "mean bond length": {"bar": "missed, with an error in a change of 2.7% among films, against a bar of 2% and 22% for predicting no change", "least_change_taken_as_resolved": "4%"}, "mean coordination number": {"bar": "missed, with an error in a change of 13% (15% among films), against a bar of 10% and 69% for predicting no change", "least_change_taken_as_resolved": "17%"}}}, "atoms_in_the_cell": {"Ba": 3, "Nb": 4, "O": 65, "Te": 26}, "density_g_per_cm3": 5.309, "youngs_modulus_gpa": 42.925, "mean_coordination": 4.667, "mean_bond_length_angstrom": 2.126, "formation_energy_ev_per_atom": -1.519, "static_dielectric_constant": 22.113, "refractive_index": 2.119, "tauc_gap_ev": 3.388, "bulk_modulus_gpa": 34.769, "shear_modulus_gpa": 16.583, "electronic_dielectric_constant": 4.238, "hse06_gap_between_levels_at_gamma_ev": 3.925, "failures": [], "structure_from_the_learned_potential": {"cubic_cell_side_angstrom": 11.571, "positions_angstrom": {"Ba": [[8.127, 2.372, 0.921], [0.215, 5.584, 10.422], [10.163, 6.793, 1.87]], "Nb": [[6.216, 2.811, 9.103], [10.964, 8.889, 5.551], [2.014, 4.322, 7.416], [3.029, 3.289, 10.749]], "O": [[6.732, 6.992, 0.902], [4.107, 1.121, 2.785], [7.793, 2.28, 7.818], [6.52, 0.088, 1.626], [10.018, 7.745, 6.509], [0.103, 10.749, 10.903], [2.077, 3.322, 9.035], [11.443, 7.2, 4.299], [2.229, 2.985, 3.003], [7.771, 0.473, 5.385], [4.944, 10.799, 9.5], [0.499, 3.388, 6.644], [9.888, 9.359, 1.459], [3.707, 5.302, 7.654], [4.242, 2.927, 0.807], [9.697, 11.295, 9.202], [10.264, 1.35, 7.163], [6.221, 1.432, 10.603], [7.913, 7.394, 8.701], [2.812, 7.67, 10.157], [9.264, 0.015, 0.427], [2.802, 5.125, 10.954], [3.724, 5.186, 2.201], [11.353, 10.199, 3.848], [9.229, 9.151, 4.426], [10.507, 3.815, 0.569], [7.108, 9.13, 10.621], [6.398, 9.086, 4.293], [0.884, 5.25, 1.768], [10.769, 10.406, 6.746], [1.814, 5.486, 5.517], [9.093, 2.538, 4.06], [11.056, 4.364, 4.304], [4.672, 8.769, 0.271], [7.228, 4.704, 4.464], [6.399, 4.557, 7.939], [2.589, 7.325, 1.119], [9.481, 3.641, 6.433], [8.061, 4.809, 1.736], [11.424, 0.351, 2.056], [1.484, 2.913, 0.254], [2.264, 9.223, 3.966], [4.811, 3.681, 9.929], [1.15, 8.548, 6.334], [6.601, 2.203, 3.304], [7.993, 7.075, 3.335], [1.023, 5.725, 8.04], [7.86, 9.491, 6.769], [4.231, 7.352, 3.526], [1.414, 0.596, 6.755], [3.37, 1.277, 10.352], [3.156, 2.942, 6.24], [4.511, 10.124, 2.864], [9.412, 6.596, 10.925], [0.163, 8.043, 11.179], [5.689, 7.236, 6.957], [5.658, 10.792, 6.882], [1.178, 9.314, 8.934], [9.255, 5.112, 8.617], [5.394, 6.97, 9.67], [3.827, 0.33, 5.587], [7.923, 3.343, 10.024], [5.342, 1.627, 7.967], [3.59, 9.519, 7.488], [1.146, 9.467, 1.575]], "Te": [[2.268, 8.195, 7.855], [4.784, 0.28, 11.093], [7.789, 8.167, 5.192], [7.416, 2.822, 4.917], [1.495, 9.315, 11.077], [6.267, 8.363, 8.786], [6.471, 8.867, 0.838], [2.443, 6.429, 2.781], [4.204, 9.031, 4.413], [11.371, 0.062, 8.033], [10.738, 2.657, 5.327], [4.006, 6.788, 11.327], [8.033, 5.871, 9.96], [0.344, 3.381, 1.746], [5.712, 0.185, 3.297], [9.818, 10.967, 2.419], [9.367, 3.124, 8.434], [1.433, 10.693, 2.923], [4.052, 3.18, 2.674], [9.854, 10.165, 10.821], [7.543, 11.345, 7.078], [4.102, 11.512, 7.735], [6.802, 5.726, 2.712], [5.306, 5.411, 6.674], [2.35, 1.493, 5.36], [11.519, 5.791, 5.601]]}}, "structure_relaxed_by_dft": {"cubic_cell_side_angstrom": 11.716, "positions_angstrom": {"Ba": [[8.201, 2.325, 0.891], [0.364, 5.759, 10.546], [10.284, 6.873, 1.923]], "Nb": [[6.331, 2.746, 9.166], [11.024, 9.006, 5.505], [2.13, 4.443, 7.519], [3.147, 3.358, 10.907]], "O": [[7.093, 7.113, 0.88], [4.246, 1.124, 2.621], [7.967, 2.309, 7.923], [6.618, 11.702, 1.634], [10.052, 8.078, 6.609], [0.08, 10.706, 10.895], [2.14, 3.548, 9.16], [11.477, 7.303, 4.379], [2.28, 2.903, 2.964], [7.504, 0.583, 5.546], [4.79, 10.865, 9.541], [0.511, 3.665, 6.862], [10.015, 9.438, 1.333], [3.857, 5.405, 7.676], [4.324, 3.118, 0.819], [9.837, 11.325, 9.148], [10.45, 1.393, 7.271], [6.257, 1.329, 10.653], [8.067, 7.442, 8.961], [2.963, 7.696, 10.384], [9.447, 11.697, 0.26], [2.956, 5.174, 11.174], [3.738, 5.21, 2.503], [11.46, 10.16, 3.585], [9.291, 9.281, 4.423], [10.662, 3.839, 0.478], [7.17, 9.313, 10.78], [6.409, 9.171, 4.259], [0.878, 5.277, 1.762], [11.192, 10.676, 6.497], [1.822, 5.576, 5.531], [9.19, 2.532, 4.388], [11.089, 4.547, 4.528], [4.851, 8.785, 0.403], [7.226, 4.653, 4.407], [6.512, 4.565, 8.076], [2.732, 7.37, 1.23], [9.655, 3.798, 6.719], [8.212, 4.808, 1.771], [11.591, 0.302, 1.95], [1.524, 2.974, 0.201], [2.181, 9.43, 4.041], [4.844, 3.58, 9.933], [1.04, 8.293, 6.413], [6.771, 2.127, 3.348], [8.116, 7.058, 3.47], [1.332, 6.079, 8.137], [7.84, 9.758, 6.712], [4.108, 7.481, 3.697], [1.452, 0.925, 7.003], [3.409, 1.301, 10.563], [3.19, 3.099, 6.339], [4.45, 10.275, 2.938], [9.675, 6.718, 11.085], [0.344, 8.078, 11.677], [5.871, 7.307, 7.222], [5.464, 10.779, 6.94], [0.955, 8.829, 9.108], [9.423, 5.126, 8.922], [5.559, 7.043, 9.93], [3.716, 0.449, 5.608], [7.999, 3.287, 10.156], [5.632, 1.537, 7.948], [2.946, 10.007, 7.533], [1.79, 10.073, 1.387]], "Te": [[2.197, 8.109, 7.889], [4.8, 0.194, 11.133], [7.802, 8.371, 5.22], [7.407, 2.783, 5.001], [1.529, 9.345, 11.111], [6.41, 8.391, 8.991], [6.675, 8.943, 0.873], [2.451, 6.494, 2.868], [4.093, 9.207, 4.465], [11.524, 0.042, 8.003], [10.829, 2.861, 5.543], [4.138, 6.878, 11.585], [8.253, 5.955, 10.24], [0.35, 3.434, 1.646], [5.759, 0.134, 3.264], [10.007, 11.024, 2.304], [9.48, 3.154, 8.649], [1.446, 10.953, 2.948], [4.093, 3.157, 2.699], [9.951, 10.267, 10.799], [7.273, 11.516, 7.205], [3.939, 11.615, 7.767], [6.966, 5.744, 2.745], [5.507, 5.5, 6.818], [2.29, 1.671, 5.485], [0.001, 5.972, 5.745]]}}, "run_times": ["melt and quench on the learned potential PET-MAD-S 1.6 (with VASP's single points, to correct its pressure), 6 runs (98 to 101 atoms): 6,973 to 12,409 s each on 4 vCPUs (AMD EPYC).", "r²SCAN+rVV10 relaxation in VASP, 6 runs (98 to 101 atoms): 706 to 3,034 s each on 16 vCPUs (AMD EPYC, Intel Xeon).", "r²SCAN response to a field in VASP, 4 runs (98 to 101 atoms): 1,636 to 2,931 s each on 16 vCPUs (AMD EPYC, Intel Xeon).", "r²SCAN+rVV10 force constants in VASP, 4 runs (98 to 101 atoms): 623 to 1,157 s each on 16 vCPUs (AMD EPYC, Intel Xeon).", "r²SCAN+rVV10 elastic constants in VASP, 6 runs (98 to 101 atoms): 1,103 to 2,515 s each on 16 vCPUs (AMD EPYC, Intel Xeon).", "HSE06 levels in VASP, 4 runs (98 to 101 atoms): 188 to 387 s each on 16 vCPUs (AMD EPYC, Intel Xeon).", "r²SCAN optical spectrum in VASP, 4 runs (98 to 101 atoms): 704 to 1,619 s each on 16 vCPUs (AMD EPYC)."]}